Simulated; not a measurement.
{"formula": "AcH(CN2)", "space_group": "Cmcm", "property": "band gap", "method": {"name": "HSE06, without phonons or spin–orbit coupling, but for the values that name the coupling", "program": "dft", "known_error": "In our tests on crystals other than halides to which it gave 4 to 6 eV, HSE06 missed 14 measured band gaps by 0.4 eV on average, nearly always too narrow, and 28 edges of absorption by as much, either way."}, "notes": ["HSE06's band edges were sought on its k-mesh, at points where the ground state's bands lie at or near their edges, and where its own levels pointed to a narrower gap. So a place that symmetry doesn't fix is usually taken from those bands, and is only rough.", "The change that spin–orbit coupling makes to the gap is from HSE06 made self-consistent with it.", "Coordinates of k are in the reciprocal axes of the conventional cell.", "The remaining notes are on the crystal's structure and ground state.", "Another structure of this formula may hold other molecules, as an isomer does, and then isn't a form of the same compound."], "structure": {"cell": {"a": 4.095, "b": 8.945, "c": 7.943}, "sites": [["Ac", "4c", 0, 0.2825, 0.25], ["C", "4a", 0, 0, 0], ["N", "8f", 0, 0.1296, 0.55], ["H", "4c", 0, 0.5824, 0.25]], "relaxed_in": "r²SCAN", "starting_structure": "a calculated one from the Alexandria database"}, "values": {"band_gap_eV": 4.59, "gap_type": "indirect", "valence_top_at": "near k = (0.28, 0.98, 0.3)", "conduction_bottom_at": "near k = (0.23, 1, 0)", "least_direct_gap_eV": 4.62, "least_direct_gap_at": "near k = (0.23, 1, 0)", "band_gap_with_spin_orbit_eV": 4.49, "least_direct_gap_with_spin_orbit_eV": 4.55}, "ground_state": {"method": "r²SCAN", "program": "dft", "energy_above_hull_meV_per_atom": 10, "band_gap_eV": 3.87, "band_gap_with_spin_orbit_eV": 3.79, "magnetic_order": "none"}, "notes_on_the_results": {"notes": ["At their nearest, the two edges' k-points lie 0.25 Å⁻¹ apart.", "The remaining notes are on the crystal's structure and ground state.", "The crystal lies 10 meV per atom above another structure of this formula, one built by analogy with a form of LaCN₂Cl, in space group P2_1/m."]}, "run_times": {"this_property": ["HSE06 single point with band energies, 2 runs (10 atoms): 12 s (32 k-points, bands at 3 k-points) and 21 s (75 k-points, bands at 8 k-points) on 16 vCPUs (Intel Xeon).", "HSE06+SOC single point with band energies (10 atoms, 32 k-points, bands at 3 k-points): 4.8 min on 32 vCPUs (Intel Xeon).", "Together these used 2.7 vCPU-hours."]}}